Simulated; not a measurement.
{"series": "Competing phases: rutile TiO₂ with n times 1 N for O and 1 F for O, in the lowest arrangement found, stress-free", "what_changes": "the share", "about": "These values are gathered from the members' own records, and the series may have further members that aren't given here. A pair of members is compared in the methods that have both. The methods disagree on it if two put it in opposite orders, each by more than any stated margin, and it's otherwise too close to tell if one is within that margin. Signs are counted likewise. A percentage is null where the mean size is within the margin. Agreement between methods doesn't show that they're right.", "quantities": [{"quantity": "the anatase phase's energy over the rutile one's, in meV per formula unit", "methods_and_checks": [{"for": ["n = 0"], "about": "DFT in VASP at 0 K, in small ordered cells, from structures that the learned potential PET-MAD proposed. Each functional has its own relaxations, but for HSE06, which is on the r²SCAN+rVV10 structures. Of the checks against measurements that bear on such cells, r²SCAN+rVV10 passed none and missed 1, as the members' records say. Every method here puts undoped anatase, brookite and α-PbO₂-type TiO₂ below rutile, though all three are measured to lie above it."}, {"for": ["n = 1 in 16 formula units, Ti₁₆O₃₀NF", "n = 1 in 8 formula units, Ti₈O₁₄NF"], "about": "DFT in VASP at 0 K, in small ordered cells, from structures that the learned potential PET-MAD proposed. Each functional has its own relaxations, but for HSE06, which is on the r²SCAN+rVV10 structures. Of the checks against measurements that bear on such cells, r²SCAN+rVV10 passed none and missed 1, as the members' records say. A doped cell is one arrangement in one shape of cell, either of which can decide the sign of a change. Every method here puts undoped anatase, brookite and α-PbO₂-type TiO₂ below rutile, though all three are measured to lie above it."}], "members": [{"member": "n = 0", "r²SCAN+rVV10": -4.3, "PBEsol": -62.8, "LDA": -34.6, "HSE06": -91.3}, {"member": "n = 1 in 16 formula units, Ti₁₆O₃₀NF", "r²SCAN+rVV10": -0.1, "PBEsol": -57.5, "LDA": -31.1, "HSE06": -87.3}, {"member": "n = 1 in 8 formula units, Ti₈O₁₄NF", "r²SCAN+rVV10": 1.5, "PBEsol": -55.0, "LDA": -29.9, "HSE06": -80.1}], "agreement": {"margin": 1.5, "all methods": {"on_each_member's_sign": {"agree": 1, "disagree": 0, "too_close_to_tell": 2}, "on_each_pair's_order": {"agree": 2, "disagree": 0, "too_close_to_tell": 1}}, "PBEsol against r²SCAN+rVV10": {"on_each_member's_sign": {"agree": 1, "disagree": 0, "too_close_to_tell": 2}, "on_each_pair's_order": {"agree": 3, "disagree": 0}, "mean_difference": -57.5, "mean_absolute_difference_as_percent_of_the_mean_size": 2922.0, "mean_absolute_difference_in_changes_between_members_as_percent_of_their_mean_size": 34.5}, "LDA against r²SCAN+rVV10": {"on_each_member's_sign": {"agree": 1, "disagree": 0, "too_close_to_tell": 2}, "on_each_pair's_order": {"agree": 2, "disagree": 0, "too_close_to_tell": 1}, "mean_difference": -30.9, "mean_absolute_difference_as_percent_of_the_mean_size": 1571.2, "mean_absolute_difference_in_changes_between_members_as_percent_of_their_mean_size": 19.0}, "HSE06 against r²SCAN+rVV10": {"on_each_member's_sign": {"agree": 1, "disagree": 0, "too_close_to_tell": 2}, "on_each_pair's_order": {"agree": 3, "disagree": 0}, "mean_difference": -85.3, "mean_absolute_difference_as_percent_of_the_mean_size": 4335.6, "mean_absolute_difference_in_changes_between_members_as_percent_of_their_mean_size": 96.6}}}, {"quantity": "the α-PbO₂-type phase's energy over the rutile one's, in meV per formula unit", "methods_and_checks": [{"for": ["n = 0"], "about": "DFT in VASP at 0 K, in small ordered cells, from structures that the learned potential PET-MAD proposed. Each functional has its own relaxations, but for HSE06, which is on the r²SCAN+rVV10 structures. Of the checks against measurements that bear on such cells, r²SCAN+rVV10 passed none and missed 1, as the members' records say. Every method here puts undoped anatase, brookite and α-PbO₂-type TiO₂ below rutile, though all three are measured to lie above it."}, {"for": ["n = 1 in 16 formula units, Ti₁₆O₃₀NF", "n = 1 in 8 formula units, Ti₈O₁₄NF"], "about": "DFT in VASP at 0 K, in small ordered cells, from structures that the learned potential PET-MAD proposed. Each functional has its own relaxations, but for HSE06, which is on the r²SCAN+rVV10 structures. Of the checks against measurements that bear on such cells, r²SCAN+rVV10 passed none and missed 1, as the members' records say. A doped cell is one arrangement in one shape of cell, either of which can decide the sign of a change. Every method here puts undoped anatase, brookite and α-PbO₂-type TiO₂ below rutile, though all three are measured to lie above it."}], "members": [{"member": "n = 0", "r²SCAN+rVV10": -26.6, "PBEsol": -22.4, "LDA": -28.5, "HSE06": -6.2}, {"member": "n = 1 in 16 formula units, Ti₁₆O₃₀NF", "r²SCAN+rVV10": -18.8, "PBEsol": -14.8, "LDA": -22.1, "HSE06": 0.0}, {"member": "n = 1 in 8 formula units, Ti₈O₁₄NF", "r²SCAN+rVV10": -13.8, "PBEsol": -9.6, "LDA": -18.0, "HSE06": 8.2}], "agreement": {"margin": 1.5, "all methods": {"on_each_member's_sign": {"agree": 1, "disagree": 1, "too_close_to_tell": 1}, "on_each_pair's_order": {"agree": 3, "disagree": 0}}, "PBEsol against r²SCAN+rVV10": {"on_each_member's_sign": {"agree": 3, "disagree": 0}, "on_each_pair's_order": {"agree": 3, "disagree": 0}, "mean_difference": 4.13, "mean_absolute_difference_as_percent_of_the_mean_size": 20.9, "mean_absolute_difference_in_changes_between_members_as_percent_of_their_mean_size": 1.6}, "LDA against r²SCAN+rVV10": {"on_each_member's_sign": {"agree": 3, "disagree": 0}, "on_each_pair's_order": {"agree": 3, "disagree": 0}, "mean_difference": -3.13, "mean_absolute_difference_as_percent_of_the_mean_size": 15.9, "mean_absolute_difference_in_changes_between_members_as_percent_of_their_mean_size": 18.0}, "HSE06 against r²SCAN+rVV10": {"on_each_member's_sign": {"agree": 1, "disagree": 1, "too_close_to_tell": 1}, "on_each_pair's_order": {"agree": 3, "disagree": 0}, "mean_difference": 20.4, "mean_absolute_difference_as_percent_of_the_mean_size": 103.4, "mean_absolute_difference_in_changes_between_members_as_percent_of_their_mean_size": 25.0}}}]}